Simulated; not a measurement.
{"material": "amorphous La₄₆Nb₄₀Al₁₄ oxide", "family": "amorphous high-κ oxides", "design": {"base": "La", "second": "Nb", "second_percent": 40, "third": "Al", "third_percent": 14, "fourth": null, "fourth_percent": 0, "nitrogen": 0}, "nominal_atomic_percent": {"Al": 4.83, "La": 15.86, "Nb": 13.79, "O": 65.52}, "method": "One cell of this glass, which learned potentials quenched from the melt and DFT then relaxed. One cell's values scatter about the glass's. Springs kept the hot anions from pairing. So fast a quench leaves more disorder than a real glass has, and the composition may really crystallise or unmix. VASP then calculated the cells in r²SCAN+rVV10 at one k-point, without spin. A cell counts as relaxed if no force is over 0.15 eV/Å. A learned potential proposes how the ions follow a strain or a field, and directions in which it slides are pinned. That can leave one cell's modulus a fifth too high. The moduli are Voigt's averages, an upper bound. Neighbours are counted within 1.32 times the cation's usual distance to its three nearest anions, and their means are over the cations. The mean bond length averages each kind of bond's median. The formation energy is from the elements' crystals and molecules, whose runs had their own cutoff and k-meshes, with no correction. The electrons' responses are plain r²SCAN's. The spectrum is of independent electrons on a finer mesh, with the empty bands raised by HSE06's shift. Tauc's line is fitted where α is 30,000 to 200,000 per cm, and no gap is given where it ends well below the cells' lowest transitions. The index is at 633 nm, from ε∞ in a finite field, with that spectrum's dispersion.", "check_against_measurements": {"summary": "Against measurements on dense films and bulk glasses of oxides and oxynitrides, this method's mean error, and its root-mean-square error in a change, were: density 1% low and 5% (45 cases); Young's modulus 18% low and 21% (29 cases); index 1% high and 3% (34 cases); dielectric constant κ 3% low and 37% (76 cases); Tauc gap 13% low and 23% (31 cases, and 1 with no value). Over amorphous materials of all sorts, they were 1% high and 2% for 50 bond lengths, and 1% high and 13% for 53 coordination numbers. No formation energy or thermal conductivity was compared.", "properties": {"density": {"bar": "met", "least_change_taken_as_resolved": "12%"}, "Young's modulus": {"bar": "missed, with an error in a change of 21% (23% among films), against a bar of 11% and 64% for predicting no change", "least_change_taken_as_resolved": "26%"}, "refractive index": {"bar": "missed, with an error in a change of 4.1% among films, against a bar of 3.5% and 19% for predicting no change", "least_change_taken_as_resolved": "7%"}, "dielectric constant κ": {"bar": "missed, with an error in a change of 37% (45% among films), against a bar of 15% and 90% for predicting no change", "least_change_taken_as_resolved": "57%"}, "Tauc gap": {"bar": "missed, with an error in a change of 23%, against a bar of 9% and 39% for predicting no change", "least_change_taken_as_resolved": "26%"}, "mean bond length": {"bar": "missed, with an error in a change of 2.7% among films, against a bar of 2% and 22% for predicting no change", "least_change_taken_as_resolved": "4%"}, "mean coordination number": {"bar": "missed, with an error in a change of 13% (15% among films), against a bar of 10% and 69% for predicting no change", "least_change_taken_as_resolved": "17%"}}}, "known_limit": "In the comparison with measurements, five of nine films with much La or Zr had a calculated κ of 1.6 to 1.8 times the measured one, though two of LaLuO₃ had a third too little. So a rise in κ that comes from adding either may not be real.", "atoms_in_the_cell": {"Al": 4, "La": 16, "Nb": 14, "O": 65}, "density_g_per_cm3": 5.622, "youngs_modulus_gpa": 104.252, "mean_coordination": 6.471, "mean_bond_length_angstrom": 2.253, "formation_energy_ev_per_atom": -3.381, "bulk_modulus_gpa": 89.91, "shear_modulus_gpa": 39.89, "failures": [], "structure_from_the_learned_potential": {"cubic_cell_side_angstrom": 11.179, "positions_angstrom": {"Al": [[7.89, 10.791, 1.749], [7.877, 5.587, 7.488], [5.346, 1.169, 1.876], [7.244, 8.484, 7.423]], "La": [[9.007, 9.052, 9.894], [1.086, 3.125, 1.246], [7.708, 3.663, 1.054], [1.665, 0.17, 9.585], [7.166, 7.64, 1.927], [2.132, 3.005, 7.01], [6.611, 0.967, 9.457], [4.313, 4.715, 2.264], [9.864, 1.623, 3.677], [10.033, 8.37, 4.352], [11.171, 6.545, 7.664], [2.147, 6.608, 10.903], [3.955, 7.252, 7.643], [2.845, 8.147, 3.512], [6.466, 2.403, 5.463], [9.149, 0.271, 7.067]], "Nb": [[3.92, 3.769, 9.685], [5.866, 6.842, 4.963], [1.113, 10.084, 6.42], [0.273, 9.816, 1.358], [10.013, 6.548, 0.679], [10.362, 3.388, 8.912], [4.008, 0.062, 6.591], [8.696, 5.049, 4.279], [2.279, 0.363, 3.069], [6.916, 10.005, 4.634], [6.215, 6.428, 10.159], [4.354, 9.695, 0.45], [9.722, 1.135, 0.008], [0.758, 5.232, 4.272]], "O": [[9.015, 3.015, 10.261], [4.757, 0.036, 8.225], [8.015, 4.517, 5.942], [0.144, 10.082, 8.028], [10.945, 10.96, 5.432], [7.673, 9.976, 8.256], [8.006, 0.661, 4.89], [2.987, 4.244, 0.179], [3.16, 9.549, 10.28], [1.407, 8.527, 0.86], [5.509, 11.15, 5.342], [8.165, 9.555, 3.175], [7.338, 1.788, 7.391], [1.48, 0.236, 1.173], [7.717, 9.594, 0.49], [6.264, 6.142, 6.659], [8.573, 7.283, 7.623], [6.176, 5.584, 0.766], [7.024, 5.23, 9.054], [8.894, 5.652, 2.093], [5.076, 0.273, 0.301], [6.013, 5.35, 3.808], [10.06, 8.201, 1.622], [3.996, 6.817, 5.173], [3.734, 1.424, 2.627], [3.718, 4.429, 7.939], [10.032, 2.528, 1.466], [0.825, 6.913, 3.5], [0.782, 9.871, 3.183], [4.066, 1.958, 6.167], [1.068, 1.708, 3.403], [10.761, 2.226, 7.53], [3.55, 9.929, 2.129], [9.451, 4.802, 8.065], [0.722, 4.412, 9.0], [2.044, 4.34, 3.212], [5.761, 2.848, 1.854], [0.167, 1.968, 10.381], [3.431, 6.781, 1.838], [10.497, 4.01, 3.885], [8.999, 0.503, 9.552], [8.066, 3.335, 3.595], [2.822, 2.298, 9.306], [0.252, 5.337, 0.866], [5.429, 8.204, 0.306], [8.365, 9.434, 5.768], [2.62, 10.789, 4.76], [10.811, 10.504, 10.804], [8.245, 6.904, 10.963], [5.545, 3.042, 10.049], [1.984, 7.094, 8.623], [10.736, 7.155, 10.203], [0.684, 8.311, 5.94], [4.388, 5.992, 9.87], [6.428, 0.063, 2.721], [1.392, 5.102, 6.014], [10.179, 6.071, 5.179], [6.072, 8.652, 6.109], [3.071, 9.452, 6.83], [7.801, 1.173, 0.653], [2.081, 0.57, 7.231], [5.761, 8.47, 3.703], [9.718, 11.161, 1.804], [7.953, 6.906, 4.265], [6.17, 7.851, 8.838]]}}, "structure_relaxed_by_dft": {"cubic_cell_side_angstrom": 11.132, "positions_angstrom": {"Al": [[7.835, 10.743, 1.728], [7.865, 5.577, 7.455], [5.283, 1.167, 1.859], [7.25, 8.486, 7.324]], "La": [[8.978, 9.001, 9.814], [1.129, 3.081, 1.236], [7.663, 3.658, 1.025], [1.696, 0.151, 9.547], [7.151, 7.599, 1.919], [2.136, 3.02, 7.012], [6.578, 0.932, 9.426], [4.308, 4.689, 2.297], [9.808, 1.608, 3.651], [9.982, 8.356, 4.345], [0.009, 6.52, 7.628], [2.154, 6.563, 10.845], [3.97, 7.247, 7.606], [2.815, 8.113, 3.511], [6.418, 2.417, 5.413], [9.088, 0.302, 7.027]], "Nb": [[3.965, 3.758, 9.667], [5.846, 6.815, 4.936], [1.088, 10.041, 6.401], [0.251, 9.748, 1.354], [9.993, 6.524, 0.683], [10.343, 3.382, 8.878], [3.972, 0.061, 6.552], [8.638, 5.031, 4.241], [2.25, 0.361, 3.068], [6.843, 9.966, 4.597], [6.212, 6.42, 10.111], [4.338, 9.639, 0.464], [9.707, 1.119, 0.01], [0.736, 5.207, 4.256]], "O": [[8.999, 3.016, 10.23], [4.707, 0.036, 8.198], [7.974, 4.505, 5.92], [0.109, 10.017, 8.004], [10.85, 10.861, 5.389], [7.627, 9.966, 8.219], [7.939, 0.648, 4.848], [3.018, 4.229, 0.204], [3.143, 9.465, 10.248], [1.396, 8.454, 0.89], [5.441, 11.114, 5.274], [8.123, 9.53, 3.158], [7.269, 1.788, 7.352], [1.441, 0.256, 1.172], [7.676, 9.565, 0.45], [6.259, 6.163, 6.642], [8.57, 7.276, 7.588], [6.148, 5.566, 0.777], [6.996, 5.203, 9.003], [8.85, 5.632, 2.119], [5.02, 0.279, 0.284], [6.05, 5.283, 3.82], [9.987, 8.186, 1.64], [3.974, 6.74, 5.124], [3.662, 1.463, 2.555], [3.775, 4.388, 7.908], [10.025, 2.507, 1.447], [0.787, 6.884, 3.458], [0.788, 9.845, 3.169], [4.028, 1.963, 6.112], [1.052, 1.711, 3.432], [10.724, 2.224, 7.481], [3.525, 9.911, 2.135], [9.427, 4.792, 8.03], [0.765, 4.397, 8.961], [2.037, 4.324, 3.207], [5.755, 2.827, 1.92], [0.185, 1.951, 10.31], [3.455, 6.759, 1.849], [10.434, 3.973, 3.895], [8.966, 0.524, 9.501], [8.03, 3.303, 3.573], [2.858, 2.281, 9.319], [0.249, 5.285, 0.857], [5.43, 8.161, 0.283], [8.271, 9.374, 5.781], [2.599, 10.726, 4.76], [10.776, 10.448, 10.749], [8.229, 6.842, 10.911], [5.583, 3.025, 10.071], [2.001, 7.062, 8.586], [10.709, 7.141, 10.168], [0.72, 8.262, 5.903], [4.382, 5.964, 9.823], [6.349, 0.025, 2.682], [1.377, 5.088, 6.0], [10.113, 6.059, 5.146], [5.986, 8.637, 6.078], [3.052, 9.409, 6.819], [7.774, 1.174, 0.658], [2.048, 0.576, 7.198], [5.712, 8.441, 3.671], [9.663, 11.094, 1.789], [7.9, 6.914, 4.27], [6.181, 7.836, 8.791]]}}, "run_times": ["melt and quench on the learned potential PET-MAD-S 1.6 (with VASP's single points, to correct its pressure), 6 runs (98 to 99 atoms): 4,932 to 5,640 s each on 4 vCPUs (Intel Xeon).", "r²SCAN+rVV10 relaxation in VASP, 6 runs (98 to 99 atoms): 513 to 909 s each on 16 vCPUs (AMD EPYC, Intel Xeon).", "r²SCAN response to a field in VASP, 4 runs (98 to 99 atoms): 1,427 to 2,957 s each on 16 vCPUs (AMD EPYC, Intel Xeon).", "r²SCAN+rVV10 force constants in VASP, 4 runs (98 to 99 atoms): 659 to 1,120 s each on 16 vCPUs (AMD EPYC, Intel Xeon).", "r²SCAN+rVV10 elastic constants in VASP, 6 runs (98 to 99 atoms): 807 to 1,818 s each on 16 vCPUs (AMD EPYC, Intel Xeon).", "HSE06 levels in VASP, 4 runs (98 to 99 atoms): 313 to 616 s each on 16 vCPUs (AMD EPYC).", "r²SCAN optical spectrum in VASP, 4 runs (98 to 99 atoms): 847 to 1,401 s each on 16 vCPUs (AMD EPYC, Intel Xeon)."]}